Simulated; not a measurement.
{"formula": "Mn2TaSe6", "space_group": "C2/m", "property": "surface energy and work function", "of": {"face": "(2 0 -1)", "termination": "2 Se, with Se at 0.11 Å beneath it as cut"}, "method": {"name": "r²SCAN+rVV10 on a slab", "program": "dft", "known_error": "In our r²SCAN tests on four faces of Fe and Ni, work functions were 0.25 to 1.0 eV too low, and Fe's mean surface energy matched measurement; other magnets' are untested."}, "notes": ["The slab was started in the crystal's magnetic order, and no other was tried at the face.", "The surface stress is rough: in our test on one face of a metal, it went from 0.8 to 1.9 N/m with the mesh and the thickness.", "Layers, chains or molecules can stay where the learned potential left them, with forces under the limit, so the outer atoms' moves are unsure.", "The moments are sizes, for each element's outermost atoms, however deep those lie. Each is within a sphere whose radius is about 0.4 of its atom's shortest bond, so a change in that bond at the face changes the value by that alone.", "The cut breaks no bond between nearest neighbours.", "The slab is bare and stoichiometric. A learned potential (PET-OMat) chose its cut and starting positions, from which r²SCAN+rVV10 relaxed it. A reconstruction may have been missed, and no other thickness was tried.", "The values leave out spin–orbit coupling.", "The remaining notes are on the crystal's structure and ground state.", "Without a U, r²SCAN+rVV10 can turn an insulating sulfide or selenide with moments into a metal, as r²SCAN did GaV₄S₈ in our tests, though most such metals had no gap in HSE06 either.", "r²SCAN+rVV10 can give a metal moments that are too large, or that the real one lacks, and can choose the wrong order."], "structure": {"cell": {"a": 13.442, "b": 3.565, "c": 8.612, "beta": 106.74}, "sites": [["Mn", "4i", 0.3325, 0, 0.6665], ["Ta", "2a", 0, 0, 0], ["Se", "4i", 0.1444, 0, 0.5233], ["Se", "4i", 0.1955, 0, 0.1408], ["Se", "4i", 0.4726, 0, 0.2018]], "relaxed_in": "r²SCAN+rVV10", "starting_structure": "a calculated one from the Alexandria database", "slab": {"atoms": 18, "thickness_A": 12.0, "surface_cell": {"a": 3.56, "b": 9.44, "gamma": 79.1}}}, "values": {"surface_energy_J_per_m2": 0.18, "cleavage_energy_meV_per_A2": 23.1, "work_function_eV": 5.19, "tensile_surface_stress_averaged_over_directions_N_per_m": 0.1, "outer_atoms_move_out_from_slab_middle_A": {"Se": 0.02}, "moment_within_spheres_of_topmost_atoms_μB": {"Mn": 3.46}, "their_moment_within_spheres_in_the_crystal_μB": {"Mn": 3.47}}, "ground_state": {"method": "r²SCAN+rVV10", "program": "dft", "energy_above_hull_meV_per_atom": 26, "magnetic_order": "ferromagnetic"}, "run_times": {"this_property": ["The learned potential PET-OMat, first guess at the structure, which DFT may not use (9 atoms): 11 s on 4 vCPUs (AMD EPYC).", "The learned potential PET-OMat, screening and relaxations of candidate slabs, 2 runs (at most 96 atoms): 75 s (1 face) and 3.1 min (16 faces) on 16 vCPUs (AMD EPYC).", "r²SCAN+rVV10 relaxation in a fixed cell, 3 runs (spin-polarised, cell with vacuum): from 47 s (18 atoms, 44 k-points, 7 steps) to 3.7 min (36 atoms, 33 k-points, 7 steps) on 16 vCPUs (AMD EPYC), summing to 7.7 min.", "r²SCAN+rVV10 single point, 5 runs (spin-polarised): from 48 s (9 atoms, 1,280 k-points) to 2.9 min (36 atoms, 64 k-points, cell with vacuum) on 16 vCPUs, summing to 7.9 min.", "Together these used 5.3 vCPU-hours.", "These runs were for 3 cuts of its faces together."]}}